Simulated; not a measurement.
{"series": "the step H in the O vacancy → the vacancy + H on a nearby anion, in a cell of charge +1, at the O vacancy of amorphous Hf₀.₅Zr₀.₅O₂ in a stack of Hf₀.₅Zr₀.₅O₂/SiO₂ on Si(001), by its depth at interface 2, the first interface of SiO₂ with Hf₀.₅Zr₀.₅O₂", "what_changes": "its depth, and with it the local bonds and strain, which differ from site to site", "about": "These values are gathered from the members' own records, and the series may have further members that aren't given here. A pair of members is compared in the methods that have both. The methods disagree on it if two put it in opposite orders, each by more than any stated margin, and it's otherwise too close to tell if one is within that margin. Signs are counted likewise. A percentage is null where the mean size is within the margin. Agreement between methods doesn't show that they're right.", "quantities": [{"quantity": "the barrier from the start, in eV", "methods_and_checks": ["Plane-wave PAW DFT, with waves that fade out about a cutoff of 510 eV and end at 561, the one k-point (¼, ¼, ¼) and 0.01 eV of Gaussian smearing. A learned potential proposed each route, and r²SCAN and HSE06 each relaxed its ends and its elastic band, unless a member's note says otherwise. The other hybrids are single points on HSE06's path, and the other functionals on r²SCAN's. Each member has its own lowest route, so the partner atoms can differ, as well as what the series changes. A route has a start and an end. Each is this route's own local minimum, with the reactants or the products side by side, and their lowest form can lie well under it. Against 10 measured activation energies of H₂'s reaction with dangling bonds and of the H's loss, with zero-point terms, HSE06 was 0.35 eV off on average (16% of their size). That missed our marks, but beat predicting no change between like cases. The others' mean misses were: HISS 0.36 eV (17%), r²SCAN 0.39 eV (18%). At the Si and Ge of a channel, its barriers counted from H₂ in the gas were on average 0.33 eV too low (21%), and its energies to free an H atom 0.48 eV too high (18%). Some of the measured barriers count from H₂ dissolved in the oxide, which could move that first error by 0.1 eV (6%) either way. Those are all in Si, SiGe, SiC or SiO₂, and no other material's, passivant's or step's energy was checked."], "members": [{"member": "at a depth of 0.1 Å (O249, which was bonded to two Zr and one Si)", "note": "In r²SCAN another route's end, with the products placed otherwise, lies 0.59 eV under this one's, so the barrier from there is that much higher.", "HSE06": 1.8, "HISS": 2.02, "r²SCAN": 1.86}, {"member": "at a depth of 1.1 Å (O183, which was bonded to two Zr and one Hf)", "HSE06": 3.01, "HISS": 3.23, "r²SCAN": 3.07}, {"member": "at a depth of 1.7 Å (O231, which was bonded to three Hf)", "note": "The two paths differ in whether Hf239–H290 and Zr208–O273 change, so some of the functionals' spread may come from that.", "HSE06": 2.01, "HISS": 2.19, "r²SCAN": 2.06}, {"member": "at a depth of 4.6 Å (O270, which was bonded to two Hf and one Zr)", "note": "The two functionals' paths differ, so only the values on HSE06's are given here. In HSE06 and r²SCAN the program warned that an end may lie above its minimum, which would make the barrier from it too low. In HSE06 the path passes a well of at least 0.35 eV, so it is more than one step, and only one of its tops was climbed. In HSE06 the path dips at least 0.31 eV under its start on that side of the top, so the barrier from that dip is higher. In r²SCAN another route's start, with the reactants placed otherwise, lies 0.12 eV under this one's, so the barrier from there is that much higher. The two paths differ in whether O121–Hf253, Hf141–O244, O273–Zr274, O273–Zr283, O125–Hf253, Hf126–O267, Zr174–O244, Hf182–O273, O195–Zr260, O244–Hf253 and Hf150–O261 change, so some of the functionals' spread may come from that. HSE06's end relaxed to another structure than r²SCAN's, with an atom over 0.7 Å away, so their reaction energies and the barriers from there can't be compared.", "HSE06": 1.5, "HISS": 1.68}], "agreement": {"margin": 0.05, "all methods": {"on_each_member's_sign": {"agree": 4, "disagree": 0}, "on_each_pair's_order": {"agree": 6, "disagree": 0}}, "HISS against HSE06": {"on_each_member's_sign": {"agree": 4, "disagree": 0}, "on_each_pair's_order": {"agree": 6, "disagree": 0}, "mean_difference": 0.2, "mean_absolute_difference_as_percent_of_the_mean_size": 9.6, "mean_absolute_difference_in_changes_between_members_as_percent_of_their_mean_size": 3.4}, "r²SCAN against HSE06": {"on_each_member's_sign": {"agree": 3, "disagree": 0}, "on_each_pair's_order": {"agree": 3, "disagree": 0}, "mean_difference": 0.0567, "mean_absolute_difference_as_percent_of_the_mean_size": 2.5, "mean_absolute_difference_in_changes_between_members_as_percent_of_their_mean_size": 0.8}}}, {"quantity": "the reverse barrier, in eV", "methods_and_checks": ["Plane-wave PAW DFT, with waves that fade out about a cutoff of 510 eV and end at 561, the one k-point (¼, ¼, ¼) and 0.01 eV of Gaussian smearing. A learned potential proposed each route, and r²SCAN and HSE06 each relaxed its ends and its elastic band, unless a member's note says otherwise. The other hybrids are single points on HSE06's path, and the other functionals on r²SCAN's. Each member has its own lowest route, so the partner atoms can differ, as well as what the series changes. A route has a start and an end. Each is this route's own local minimum, with the reactants or the products side by side, and their lowest form can lie well under it. Against 10 measured activation energies of H₂'s reaction with dangling bonds and of the H's loss, with zero-point terms, HSE06 was 0.35 eV off on average (16% of their size). That missed our marks, but beat predicting no change between like cases. The others' mean misses were: HISS 0.36 eV (17%), r²SCAN 0.39 eV (18%). At the Si and Ge of a channel, its barriers counted from H₂ in the gas were on average 0.33 eV too low (21%), and its energies to free an H atom 0.48 eV too high (18%). Some of the measured barriers count from H₂ dissolved in the oxide, which could move that first error by 0.1 eV (6%) either way. Those are all in Si, SiGe, SiC or SiO₂, and no other material's, passivant's or step's energy was checked."], "members": [{"member": "at a depth of 0.1 Å (O249, which was bonded to two Zr and one Si)", "note": "In r²SCAN another route's end, with the products placed otherwise, lies 0.59 eV under this one's, so the barrier from there is that much higher.", "HSE06": 0.52, "HISS": 0.57, "r²SCAN": 0.47}, {"member": "at a depth of 1.1 Å (O183, which was bonded to two Zr and one Hf)", "HSE06": 0.49, "HISS": 0.59, "r²SCAN": 0.45}, {"member": "at a depth of 1.7 Å (O231, which was bonded to three Hf)", "note": "The two paths differ in whether Hf239–H290 and Zr208–O273 change, so some of the functionals' spread may come from that.", "HSE06": 0.29, "HISS": 0.39, "r²SCAN": 0.19}, {"member": "at a depth of 4.6 Å (O270, which was bonded to two Hf and one Zr)", "note": "The two functionals' paths differ, so only the values on HSE06's are given here. In HSE06 and r²SCAN the program warned that an end may lie above its minimum, which would make the barrier from it too low. In HSE06 the path passes a well of at least 0.35 eV, so it is more than one step, and only one of its tops was climbed. In HSE06 the path dips at least 0.31 eV under its start on that side of the top, so the barrier from that dip is higher. In r²SCAN another route's start, with the reactants placed otherwise, lies 0.12 eV under this one's, so the barrier from there is that much higher. The two paths differ in whether O121–Hf253, Hf141–O244, O273–Zr274, O273–Zr283, O125–Hf253, Hf126–O267, Zr174–O244, Hf182–O273, O195–Zr260, O244–Hf253 and Hf150–O261 change, so some of the functionals' spread may come from that. HSE06's end relaxed to another structure than r²SCAN's, with an atom over 0.7 Å away, so their reaction energies and the barriers from there can't be compared.", "HSE06": 0.61, "HISS": 0.73}], "agreement": {"margin": 0.05, "all methods": {"on_each_member's_sign": {"agree": 4, "disagree": 0}, "on_each_pair's_order": {"agree": 5, "disagree": 0, "too_close_to_tell": 1}}, "HISS against HSE06": {"on_each_member's_sign": {"agree": 4, "disagree": 0}, "on_each_pair's_order": {"agree": 5, "disagree": 0, "too_close_to_tell": 1}, "mean_difference": 0.0925, "mean_absolute_difference_as_percent_of_the_mean_size": 19.4, "mean_absolute_difference_in_changes_between_members_as_percent_of_their_mean_size": 21.2}, "r²SCAN against HSE06": {"on_each_member's_sign": {"agree": 3, "disagree": 0}, "on_each_pair's_order": {"agree": 2, "disagree": 0, "too_close_to_tell": 1}, "mean_difference": -0.0633, "mean_absolute_difference_as_percent_of_the_mean_size": 14.6, "mean_absolute_difference_in_changes_between_members_as_percent_of_their_mean_size": 26.1}}}, {"quantity": "the reaction energy, in eV", "methods_and_checks": ["Plane-wave PAW DFT, with waves that fade out about a cutoff of 510 eV and end at 561, the one k-point (¼, ¼, ¼) and 0.01 eV of Gaussian smearing. A learned potential proposed each route, and r²SCAN and HSE06 each relaxed its ends and its elastic band, unless a member's note says otherwise. The other hybrids are single points on HSE06's path, and the other functionals on r²SCAN's. Each member has its own lowest route, so the partner atoms can differ, as well as what the series changes. A route has a start and an end. Each is this route's own local minimum, with the reactants or the products side by side, and their lowest form can lie well under it. Against 10 measured activation energies of H₂'s reaction with dangling bonds and of the H's loss, with zero-point terms, HSE06 was 0.35 eV off on average (16% of their size). That missed our marks, but beat predicting no change between like cases. The others' mean misses were: HISS 0.36 eV (17%), r²SCAN 0.39 eV (18%). At the Si and Ge of a channel, its barriers counted from H₂ in the gas were on average 0.33 eV too low (21%), and its energies to free an H atom 0.48 eV too high (18%). Some of the measured barriers count from H₂ dissolved in the oxide, which could move that first error by 0.1 eV (6%) either way. Those are all in Si, SiGe, SiC or SiO₂, and no other material's, passivant's or step's energy was checked."], "members": [{"member": "at a depth of 0.1 Å (O249, which was bonded to two Zr and one Si)", "note": "In r²SCAN another route's end, with the products placed otherwise, lies 0.59 eV under this one's, so the barrier from there is that much higher.", "HSE06": 1.29, "HISS": 1.45, "r²SCAN": 1.4}, {"member": "at a depth of 1.1 Å (O183, which was bonded to two Zr and one Hf)", "HSE06": 2.52, "HISS": 2.64, "r²SCAN": 2.62}, {"member": "at a depth of 1.7 Å (O231, which was bonded to three Hf)", "note": "The two paths differ in whether Hf239–H290 and Zr208–O273 change, so some of the functionals' spread may come from that.", "HSE06": 1.72, "HISS": 1.8, "r²SCAN": 1.87}, {"member": "at a depth of 4.6 Å (O270, which was bonded to two Hf and one Zr)", "note": "The two functionals' paths differ, so only the values on HSE06's are given here. In HSE06 and r²SCAN the program warned that an end may lie above its minimum, which would make the barrier from it too low. In HSE06 the path passes a well of at least 0.35 eV, so it is more than one step, and only one of its tops was climbed. In HSE06 the path dips at least 0.31 eV under its start on that side of the top, so the barrier from that dip is higher. In r²SCAN another route's start, with the reactants placed otherwise, lies 0.12 eV under this one's, so the barrier from there is that much higher. The two paths differ in whether O121–Hf253, Hf141–O244, O273–Zr274, O273–Zr283, O125–Hf253, Hf126–O267, Zr174–O244, Hf182–O273, O195–Zr260, O244–Hf253 and Hf150–O261 change, so some of the functionals' spread may come from that. HSE06's end relaxed to another structure than r²SCAN's, with an atom over 0.7 Å away, so their reaction energies and the barriers from there can't be compared.", "HSE06": 0.88, "HISS": 0.95}], "agreement": {"margin": 0.05, "all methods": {"on_each_member's_sign": {"agree": 4, "disagree": 0}, "on_each_pair's_order": {"agree": 6, "disagree": 0}}, "HISS against HSE06": {"on_each_member's_sign": {"agree": 4, "disagree": 0}, "on_each_pair's_order": {"agree": 6, "disagree": 0}, "mean_difference": 0.108, "mean_absolute_difference_as_percent_of_the_mean_size": 6.7, "mean_absolute_difference_in_changes_between_members_as_percent_of_their_mean_size": 5.8}, "r²SCAN against HSE06": {"on_each_member's_sign": {"agree": 3, "disagree": 0}, "on_each_pair's_order": {"agree": 3, "disagree": 0}, "mean_difference": 0.12, "mean_absolute_difference_as_percent_of_the_mean_size": 6.5, "mean_absolute_difference_in_changes_between_members_as_percent_of_their_mean_size": 4.1}}}]}